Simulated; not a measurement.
{"formula": "MgTaMoO6", "space_group": "P4_2nm", "property": "orbital make-up of the electronic states", "method": {"name": "r²SCAN+U (U = 2.7 eV on Mo), with Löwdin's projections of the states", "program": "our DFT code", "known_error": "In our tests on eleven compounds of Cr to Ni, VASP's U, which acts on other orbitals than our DFT code's, gave the d states 1 to 9 points more of the valence edge, in one made the lowest empty state another band's, and moved the d states' centre up by up to 0.4 eV and the anion's p down by up to 0.6 in the five where those were compared, while another choice of orbitals often changes a share by 10 to 60% of itself."}, "notes": ["Our DFT code projects the states on free atoms' orbitals, made orthogonal by Löwdin's method, and our own script averages over energy, so counts and shares are approximate.", "A shell's centre is the mean energy of the middle 80% of its filled states, over all its element's atoms, and its marks are the means around their 10% and 90% points. Its count includes its share of the bonds, so a formally empty shell has one too.", "What a shell has below the lowest energy that is counted, as in the 2s bands of N, O and F, is left out, so its count can be short.", "Energies are from the valence-band top, and states are counted down to −12 eV. A shell may have gaps between its marks, so its centre is a mean and needn't be a level. Weight in a distant band can pull a mark far out, and the centre too.", "The U lowers the filled states of the shell that it acts on and raises the empty ones, so these figures depend on its size.", "The shares of the highest filled and the lowest empty state are means over any states that are degenerate with them. Those within 0.3 eV can differ, since a flatter band nearby can outweigh that state.", "The rest of the states lies in shells that aren't named, such as most elements' outer s, or in no orbital, as between the atoms. Most metals' empty p shells aren't projected on, so their neighbours' counts and shares take in part of that weight.", "These states are calculated without spin–orbit coupling, which would split Ta 5d.", "The remaining notes are on the crystal's structure and ground state.", "The gap in r²SCAN+U may be too narrow, but a U on Mo or W can also open a gap in a crystal that is really a metal.", "r²SCAN+U can choose the wrong magnetic order, or give one to a crystal that really has none.", "A U can give moments to a compound with one d electron that really has none, as it does the metal SrVO₃, and VO₂, whose ions really pair."], "caution": "The crystal's structure or ground state is in some doubt; see the notes after the results.", "values": {"filled_shells": {"Ta 5d": {"electrons_per_atom": 2.3, "centre_eV": -4.79, "lower_mark_eV": -6.4, "upper_mark_eV": -2.7}, "Mo 4d": {"electrons_per_atom": 3.4, "centre_eV": -4.45, "lower_mark_eV": -6.5, "upper_mark_eV": -0.5}, "O 2p": {"electrons_per_atom": 5.0, "centre_eV": -3.45, "lower_mark_eV": -5.9, "upper_mark_eV": -1.6}}, "shares_within_0.3_eV_of_the_valence_band_top_percent": {"Mo 4d": 51, "O 2p": 42, "Ta 5d": 3, "the rest": 4}, "shares_within_0.3_eV_of_the_conduction_band_bottom_percent": {"Mo 4d": 60, "O 2p": 24, "Ta 5d": 12, "the rest": 4}, "shares_of_the_highest_filled_state_percent": {"Mo 4d": 51, "O 2p": 43, "Ta 5d": 2, "the rest": 4}, "shares_of_the_lowest_empty_state_percent": {"Mo 4d": 59, "O 2p": 20, "Ta 5d": 19, "the rest": 2}, "other_spins_edge_below_the_valence_band_top_eV": 0.75, "other_spins_edge_above_the_conduction_band_bottom_eV": 0.53, "top_and_bottom_have_opposite_spins": false}, "structure": {"cell": {"a": 4.656, "c": 9.31}, "sites": [["Mg", "2a", 0, 0, 0], ["Ta", "2a", 0, 0, 0.3402], ["Mo", "2a", 0, 0, 0.6684], ["O", "4c", 0.1922, 0.1922, 0.4992], ["O", "4c", 0.2029, 0.2029, 0.8272], ["O", "4c", 0.2103, 0.2103, 0.1762]], "relaxed_in": "r²SCAN+U (U = 2.7 eV on Mo)", "starting_structure": "a calculated one from the Alexandria database"}, "ground_state": {"method": "r²SCAN+U", "program": "our DFT code", "energy_above_hull_meV_per_atom": 43, "magnetic_order": "ferromagnetic", "kind_of_order_is_decided_in_this_method": false}, "notes_on_the_results": {"notes": ["The remaining notes are on the crystal's structure and ground state.", "The magnetic order is undecided, since the lowest states are too close to rank with confidence.", "The gap depends on the order: in r²SCAN+U and on the same k-points, another state, with opposed spins and no net moment, has a gap that is 0.17 eV wider.", "The electrons with a U may settle in several states, and this is the lowest that a search found in this cell."]}, "run_times": {"this_property": ["Our DFT code, r²SCAN+U single point with density of states (18 atoms, 108 k-points, 864-point k-mesh for the density of states, spin-polarised): 49 s on 16 vCPUs (AMD EPYC)."]}}